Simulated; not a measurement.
{"title": "Neutral ligand's displacement, on hydroxylated α-Al₂O₃(0001), with 15.3 bridging OH per nm²: a surface O displaces CO from Cr(CO)₆", "sort": "neutral ligand's displacement", "process": "Steps of this sort occur in a precursor's half-cycle of atomic layer deposition. These molecules and this surface are one of many combinations that were calculated for comparison, and need not be a working process.", "equation": "Cr(CO)₆ → Cr(CO)₅* + CO", "notation": "A star marks what is bound to the surface. CO is carbonyl.", "surface": "hydroxylated α-Al₂O₃(0001), with 15.3 bridging OH per nm²", "molecules": ["Cr(CO)₆, hexacarbonylchromium", "CO, carbon monoxide"], "series": [{"series": "on several surfaces: a surface X displaces CO from Cr(CO)₆", "what_changes": "the surface", "here": "hydroxylated α-Al₂O₃(0001), with 15.3 bridging OH per nm²"}, {"series": "on hydroxylated α-Al₂O₃(0001), with 15.3 bridging OH per nm²: a surface O displaces CO from M(CO)₆", "what_changes": "the central atom M", "here": "Cr"}], "method": {"slab": "The slab was cut from the bulk crystal, with 4 Al–O₃–Al layers, of which the lowest is held. Each outer Al was replaced by three H. Its back is bare and relaxed. The cell has r²SCAN+rVV10's own lattice constants. For this record DFT relaxed all but the 35 held atoms of the slab's 154 (Al₄₉H₂₁O₈₄), in a periodic cell of 12.58 by 12.58 Å at 120° (1.37 nm²) that is 27.5 Å high.", "dft": "Plane-wave PAW DFT in our DFT code, with a cutoff of 540 eV (around which the plane waves fade out), the Γ point alone, Gaussian smearing of 0.01 eV and a dipole correction. Each gas is one molecule in a box, at the same cutoff. Structures were converged on r²SCAN+rVV10's own forces, to 0.03 eV/Å unless a doubt says otherwise, by our optimiser, in which a learned potential only chooses the next point. Each energy is then a single point with a search for lower electronic states, magnetic ones included. The values in HSE06-D3(BJ), rev-vdW-DF2, RPBE and ωB97M-V are such single points on r²SCAN+rVV10's structures, and not those methods' own minima or saddles. RPBE has no dispersion term, so can put a state that dispersion binds, as it does a large adsorbed molecule, far too high.", "search": "Paths were searched with the potential PET-MAD (PET-MAD-S 1.6, learned from r²SCAN without spin), with D3(BJ) added. From 6 choices of reacting atoms it relaxed 224 poses with the bonds half made, tried to climb from 43 of them to saddles, and drove the bonds from 20 other starts, and found 5 paths, repeats included. A second learned potential made 155 further searches for saddles and relaxed 200 poses of the adsorbed gas. The path that is given began as the second potential's proposal. 7 of the lowest paths were then tried in DFT. The record gives one that runs downhill from the gas if there is one, and otherwise the lowest, preferring those without side reactions. Each saddle has a negative curvature in DFT, and was followed down on both sides. A lower path, or another reaction altogether, may exist. Any barrier between the gas and the path's start wasn't searched for in DFT.", "zero_point_terms": "They are harmonic, from the vibrations of 17 atoms at and around the reacting bonds, with all the others held. Each is for r²SCAN+rVV10's own states, and needn't suit a method whose value is between others.", "warnings": "The optimiser's points go through the program's interface for dynamics, which can warn of a trajectory's energy whenever the search jumps to an unrelated structure. A real change of electronic state at a given structure shows against its single point, and is then listed as a doubt."}, "known_errors": ["This sort of step hasn't been checked against measurements. Where 17 of our saddles' energies from the gas were set against experiments, mostly for small molecules on silicon and metals, r²SCAN+rVV10 was off by 0.38 eV on average (70% of their mean size), and too low in 16. On the same structures the error was 0.30 eV (55%) in rev-vdW-DF2, 0.28 eV (51%) in RPBE.", "In 97 random steps of this kind, searched with one potential, a second search with twice the tries found a path more than 0.1 eV lower, or one with no barrier, in 16, where barriers averaged 0.9 eV. Three slower ones hadn't ended, and neither search can find a mechanism that wasn't among its routes.", "On our structures, mostly of non-metals, VASP's single points repeated 133 of r²SCAN+rVV10's barriers to 0.008 eV on average (1% of their mean size), and 159 reaction energies to 0.012 eV (1%). A finer k-mesh moved such values by under 0.01 eV on average (under 1%), and by 0.17 eV at most.", "Energies are electronic ones, extrapolated to no smearing, with no zero-point, thermal or entropy terms and no spin–orbit coupling. They hold for this slab and coverage, and the slab's size wasn't varied for this case."], "doubts": ["Some of these results are doubtful; see the notes after them."], "reacting_bonds": {"site_and_mechanism": "at an OH bonded to two Al", "bonds_to_form": ["Cr155–O128"], "bonds_to_break": ["Cr155–C158"]}, "outcome": "Two saddles were found on the path.", "values": [{"quantity": "barrier", "definition": "The energy of saddle 1 less that of the path's start. The barrier leaves out saddle 2, since intermediate 1 already has the bonding of the path's end, but for which of some like atoms is which.", "eV": {"r²SCAN+rVV10": 1.65, "HSE06-D3(BJ)": 1.56, "rev-vdW-DF2": 1.66, "RPBE": 1.85, "ωB97M-V": 1.44}, "agreement": "The slab's 4 methods with dispersion span 0.22 eV, or 13% of r²SCAN+rVV10's value.", "zero_point_term_to_add_eV": {"r²SCAN+rVV10": -0.07}}, {"quantity": "saddle's energy from the gas", "definition": "The energy of saddle 1 less that of the reactants apart. It's negative where the saddle lies below the gas's level. In RPBE, another of the path's saddles or minima gives a larger value, which is the one given.", "eV": {"r²SCAN+rVV10": 1.2, "HSE06-D3(BJ)": 1.02, "rev-vdW-DF2": 1.3, "RPBE": 2.03, "ωB97M-V": 0.97}, "agreement": "The slab's 4 methods with dispersion agree on the sign, and span 0.33 eV, or 28% of r²SCAN+rVV10's value. RPBE, without dispersion, has the same sign as r²SCAN+rVV10.", "zero_point_term_to_add_eV": {"r²SCAN+rVV10": -0.05}}, {"quantity": "reverse barrier", "definition": "The energy of saddle 1 less that of the path's end. It's the largest such rise on the way back from the path's end. In RPBE, another of the path's saddles or minima gives a larger value, which is the one given.", "eV": {"r²SCAN+rVV10": 0.89, "HSE06-D3(BJ)": 0.83, "rev-vdW-DF2": 0.81, "RPBE": 0.24, "ωB97M-V": 0.79}, "agreement": "The slab's 4 methods with dispersion span 0.10 eV, or 11% of r²SCAN+rVV10's value.", "zero_point_term_to_add_eV": {"r²SCAN+rVV10": -0.01}}, {"quantity": "largest rise", "definition": "Each method's own largest rise from one state to a later one, between the reactants and the products, among the states that it calculated, but for saddle 2. In r²SCAN+rVV10 it's from the path's start to saddle 1.", "eV": {"r²SCAN+rVV10": 1.65, "HSE06-D3(BJ)": 1.56, "rev-vdW-DF2": 1.66, "RPBE": 2.01, "ωB97M-V": 1.44}, "agreement": "The slab's 4 methods with dispersion span 0.22 eV, or 13% of r²SCAN+rVV10's value.", "zero_point_term_to_add_eV": {"r²SCAN+rVV10": -0.07}}, {"quantity": "adsorption energy", "definition": "The energy of the path's start less that of the reactants apart. It's negative where the gas binds, before it reacts. Only places near the reacting sites were searched.", "eV": {"r²SCAN+rVV10": -0.45, "HSE06-D3(BJ)": -0.54, "rev-vdW-DF2": -0.37, "RPBE": 0.16, "ωB97M-V": -0.47}, "agreement": "The slab's 4 methods with dispersion agree on the sign, and span 0.17 eV, or 38% of r²SCAN+rVV10's value. RPBE, without dispersion, has the opposite sign to r²SCAN+rVV10.", "zero_point_term_to_add_eV": {"r²SCAN+rVV10": 0.01}}, {"quantity": "reaction energy", "definition": "The energy of the products apart less that of the reactants apart. It's negative where the step releases energy. The surface after was relaxed from this path's end, and may not be in its lowest form.", "eV": {"r²SCAN+rVV10": 0.55, "HSE06-D3(BJ)": 0.44, "rev-vdW-DF2": 0.68, "RPBE": 1.69, "ωB97M-V": 0.42}, "agreement": "The slab's 4 methods with dispersion agree on the sign, and span 0.26 eV, or 47% of r²SCAN+rVV10's value. RPBE, without dispersion, has the same sign as r²SCAN+rVV10.", "zero_point_term_to_add_eV": {"r²SCAN+rVV10": -0.08}}, {"quantity": "reaction energy before anything leaves", "definition": "The energy of the path's end less that of the reactants apart.", "eV": {"r²SCAN+rVV10": 0.32, "HSE06-D3(BJ)": 0.19, "rev-vdW-DF2": 0.48, "RPBE": 1.79, "ωB97M-V": 0.18}, "agreement": "The slab's 4 methods with dispersion agree on the sign, and span 0.30 eV, or 94% of r²SCAN+rVV10's value. RPBE, without dispersion, has the same sign as r²SCAN+rVV10.", "zero_point_term_to_add_eV": {"r²SCAN+rVV10": -0.05}}, {"quantity": "desorption energy of what leaves", "definition": "The energy of the products apart less that of the path's end. It includes the surface's relaxation afterwards, and no barrier to it was searched for.", "eV": {"r²SCAN+rVV10": 0.23, "HSE06-D3(BJ)": 0.25, "rev-vdW-DF2": 0.2, "RPBE": -0.1, "ωB97M-V": 0.24}, "agreement": "The slab's 4 methods with dispersion agree on the sign, and span 0.05 eV, or 22% of r²SCAN+rVV10's value. RPBE, without dispersion, has the opposite sign to r²SCAN+rVV10.", "zero_point_term_to_add_eV": {"r²SCAN+rVV10": -0.03}}], "rate_constants": {"about": "log₁₀ of rates in s⁻¹ over one saddle at one site, by harmonic transition-state theory. Each takes its method's energies, and r²SCAN+rVV10's quantum vibrations of the atoms that the zero-point terms cover, with those under 50 cm⁻¹ raised to that. The spread is that of the methods with dispersion. It isn't the whole error, since tunnelling, other paths, anharmonic motion and the other atoms' entropy are left out. None is given where a barrier is too low for the theory, or from a molecule that the method binds by under 3kT. They haven't been checked against measurements, and aren't rates of growth or etching.", "tables": [{"of": "From the gas over saddle 1. It's for a free site and an ideal gas at 1 Torr, and holds while adsorbed molecules mostly desorb again. None is given where they would mostly fill the site.", "rates": [{"celsius": 100, "log10_per_second": {"r²SCAN+rVV10": -14.6, "HSE06-D3(BJ)": -12.1, "rev-vdW-DF2": -15.8, "RPBE": -25.5, "ωB97M-V": -11.4}, "spread_in_decades": 4.4}, {"celsius": 200, "log10_per_second": {"r²SCAN+rVV10": -11.0, "HSE06-D3(BJ)": -9.0, "rev-vdW-DF2": -12.0, "RPBE": -19.6, "ωB97M-V": -8.5}, "spread_in_decades": 3.5}, {"celsius": 300, "log10_per_second": {"r²SCAN+rVV10": -8.7, "HSE06-D3(BJ)": -7.0, "rev-vdW-DF2": -9.5, "RPBE": -15.8, "ωB97M-V": -6.6}, "spread_in_decades": 2.9}, {"celsius": 400, "log10_per_second": {"r²SCAN+rVV10": -7.0, "HSE06-D3(BJ)": -5.6, "rev-vdW-DF2": -7.7, "RPBE": -13.0, "ωB97M-V": -5.2}, "spread_in_decades": 2.5}]}, {"of": "From the path's start over saddle 1. The molecule can desorb instead, so this doesn't rank gases by how readily they react.", "rates": [{"celsius": 100, "log10_per_second": {"r²SCAN+rVV10": -8.2, "HSE06-D3(BJ)": -6.9, "rev-vdW-DF2": -8.3, "RPBE": null, "ωB97M-V": -5.3}, "spread_in_decades": 3.0}, {"celsius": 200, "log10_per_second": {"r²SCAN+rVV10": -3.5, "HSE06-D3(BJ)": -2.5, "rev-vdW-DF2": -3.7, "RPBE": null, "ωB97M-V": -1.3}, "spread_in_decades": 2.4}, {"celsius": 300, "log10_per_second": {"r²SCAN+rVV10": -0.5, "HSE06-D3(BJ)": 0.3, "rev-vdW-DF2": -0.6, "RPBE": null, "ωB97M-V": 1.4}, "spread_in_decades": 2.0}, {"celsius": 400, "log10_per_second": {"r²SCAN+rVV10": 1.6, "HSE06-D3(BJ)": 2.3, "rev-vdW-DF2": 1.5, "RPBE": null, "ωB97M-V": 3.2}, "spread_in_decades": 1.7}]}, {"of": "Backwards from the path's end over saddle 1. The molecule can desorb instead, so this doesn't rank gases by how readily they react.", "rates": [{"celsius": 100, "log10_per_second": {"r²SCAN+rVV10": 0.6, "HSE06-D3(BJ)": 1.4, "rev-vdW-DF2": 1.6, "RPBE": null, "ωB97M-V": 2.0}, "spread_in_decades": 1.4}, {"celsius": 200, "log10_per_second": {"r²SCAN+rVV10": 3.2, "HSE06-D3(BJ)": 3.8, "rev-vdW-DF2": 4.0, "RPBE": null, "ωB97M-V": 4.2}, "spread_in_decades": 1.0}, {"celsius": 300, "log10_per_second": {"r²SCAN+rVV10": 4.8, "HSE06-D3(BJ)": 5.4, "rev-vdW-DF2": 5.5, "RPBE": null, "ωB97M-V": 5.7}, "spread_in_decades": 0.9}, {"celsius": 400, "log10_per_second": {"r²SCAN+rVV10": 6.0, "HSE06-D3(BJ)": 6.4, "rev-vdW-DF2": 6.6, "RPBE": null, "ωB97M-V": 6.8}, "spread_in_decades": 0.8}]}]}, "notes": ["A separate search over sites and conformers found no product of this equation alone that lies more than 0.05 eV below this path's.", "The first search's path had its top at +1.20 eV from the reactants apart in r²SCAN+rVV10, and a saddle at which none of the step's bonds was clearly changing. So the search was repeated from another seed. That gave a path whose saddles and end reach +1.21 eV, and whose last energy, with any further reactions, is +0.55 eV. It was less sound or not clearly better, so this record gives the first. The first's last energy is +0.55 eV."], "states": {"about": "All of these are r²SCAN+rVV10's, unless a key names another method. An atom's number is its place in the cell, and a bonded neighbour is any atom within about 1.3 times the sum of the covalent radii, which at a saddle can be a mere contact. Energies count from the surface before the step, with any arriving gas far away. An imaginary wavenumber is from DFT's curvature along a direction that the optimiser's model gave, so its size is a lower limit. Stiff vibrations are the harmonic ones above 1300 cm⁻¹, of the atoms around the reacting bonds alone. A slab's gap and edges are those of the whole thin slab at its k-points, surface states and underside included, so they aren't the material's own. Where a molecule has no bound empty level, its LUMO is a state of its box. The dipole is the whole cell's, and is positive where its positive end is on top.", "in_order": [{"state": "the surface before the step", "is": "a minimum", "stiff_vibrations_per_cm": [3614], "bonded_neighbours_Å": {"O128": "H151 0.97, Al109 1.82, Al100 1.93"}, "bader_charges_e": {"O128": -1.5}, "gap_eV": {"r²SCAN+rVV10": 5.0, "HSE06-D3(BJ)": 5.69}, "band_edges_from_the_vacuum_eV": {"r²SCAN+rVV10": {"highest_filled": -5.57, "lowest_empty": -0.57}, "HSE06-D3(BJ)": {"highest_filled": -6.32, "lowest_empty": -0.63}}, "dipole_e_Å": 0.84}, {"state": "the arriving gas", "is": "a molecule of CrC₆O₆", "lengths_Å": {"Cr155–C158": 1.89}, "stiff_vibrations_per_cm": [2047, 2047, 2047, 2071, 2071, 2164], "bonded_neighbours_Å": {"Cr155": "C162 1.89, C166 1.89, C160 1.89, C158 1.89, C156 1.89, C164 1.90", "C158": "O159 1.14, Cr155 1.89"}, "bader_charges_e": {"Cr155": 1.27, "C158": 0.97}, "homo_lumo_gap_eV": {"r²SCAN+rVV10": 4.34, "HSE06-D3(BJ)": 5.24}}, {"state": "the path's start", "is": "a minimum", "energy_eV": -0.45, "lengths_Å": {"Cr155–O128": 4.77, "Cr155–C158": 1.89}, "stiff_vibrations_per_cm": [2031, 2037, 2053, 2066, 2068, 2162, 3606], "bonded_neighbours_Å": {"O128": "H151 0.97, Al109 1.82, Al100 1.93", "Cr155": "C158 1.89, C160 1.89, C162 1.89, C164 1.90, C156 1.90, C166 1.90", "C158": "O159 1.14, Cr155 1.89"}, "bader_charges_e": {"O128": -1.5, "Cr155": 1.27, "C158": 0.97, "sum over the atoms from the gas": -0.01}, "gap_eV": {"r²SCAN+rVV10": 3.1, "HSE06-D3(BJ)": 4.3}, "dipole_e_Å": 0.92}, {"state": "saddle 1", "is": "a saddle", "energy_eV": 1.2, "lengths_Å": {"Cr155–O128": 3.85, "Cr155–C158": 3.42}, "angles_deg": {"C158–Cr155–O128": 73}, "imaginary_wavenumber_per_cm": 48, "stiff_vibrations_per_cm": [1999, 2005, 2009, 2043, 2126, 2169, 3583], "bonded_neighbours_Å": {"O128": "H151 0.97, Al109 1.82, Al100 1.94", "Cr155": "C166 1.82, C162 1.89, C160 1.89, C164 1.90, C156 1.90", "C158": "O159 1.13"}, "bader_charges_e": {"O128": -1.49, "Cr155": 1.26, "C158": 1.19}, "gap_eV": {"r²SCAN+rVV10": 1.99, "HSE06-D3(BJ)": 3.12}, "dipole_e_Å": 0.31}, {"state": "intermediate 1", "is": "a minimum", "energy_eV": 0.54, "lengths_Å": {"Cr155–O128": 3.63, "Cr155–C158": 4.63}, "other_bonds_since_the_reactants": "O113–Cr155 formed"}, {"state": "saddle 2", "is": "a saddle", "energy_eV": 0.83, "lengths_Å": {"Cr155–O128": 3.06, "Cr155–C158": 4.39}, "angles_deg": {"C158–Cr155–O128": 81}, "imaginary_wavenumber_per_cm": 31, "stiff_vibrations_per_cm": [1985, 1986, 2005, 2026, 2116, 2176, 3565], "bonded_neighbours_Å": {"O128": "H151 0.98, Al109 1.83, Al100 1.96", "Cr155": "C166 1.82, C160 1.88, C162 1.89, C164 1.89, C156 1.90", "C158": "O159 1.13"}, "bader_charges_e": {"O128": -1.48, "Cr155": 1.28, "C158": 1.22}, "gap_eV": {"r²SCAN+rVV10": 2.33, "HSE06-D3(BJ)": 3.38}, "dipole_e_Å": 0.23}, {"state": "the path's end", "is": "a minimum", "energy_eV": 0.32, "lengths_Å": {"Cr155–O128": 2.29, "Cr155–C158": 4.78}, "stiff_vibrations_per_cm": [1962, 1995, 1997, 2019, 2111, 2182, 3498], "bonded_neighbours_Å": {"O128": "H151 0.98, Al109 1.88, Al100 2.09, Cr155 2.29", "Cr155": "C166 1.82, C162 1.88, C164 1.89, C160 1.89, C156 1.90, O128 2.29", "C158": "O159 1.13"}, "bader_charges_e": {"O128": -1.45, "Cr155": 1.3, "C158": 1.22}, "gap_eV": {"r²SCAN+rVV10": 2.97, "HSE06-D3(BJ)": 3.93}, "dipole_e_Å": 0.03}, {"state": "the surface after the step", "is": "a minimum", "lengths_Å": {"Cr155–O128": 2.3}, "stiff_vibrations_per_cm": [1967, 1994, 1999, 2019, 2111, 3501], "bonded_neighbours_Å": {"O128": "H151 0.98, Al109 1.88, Al100 2.09, Cr155 2.30", "Cr155": "C166 1.82, C162 1.88, C160 1.89, C164 1.89, C156 1.90, O128 2.30"}, "bader_charges_e": {"O128": -1.45, "Cr155": 1.3}, "gap_eV": {"r²SCAN+rVV10": 2.96, "HSE06-D3(BJ)": 3.93}, "band_edges_from_the_vacuum_eV": {"r²SCAN+rVV10": {"highest_filled": -6.1, "lowest_empty": -3.13}, "HSE06-D3(BJ)": {"highest_filled": -6.57, "lowest_empty": -2.64}}, "dipole_e_Å": 0.03}, {"state": "the leaving gas", "is": "a molecule of CO", "stiff_vibrations_per_cm": [2195], "bonded_neighbours_Å": {"C158": "O159 1.13"}, "bader_charges_e": {"C158": 1.21}, "homo_lumo_gap_eV": {"r²SCAN+rVV10": 7.82, "HSE06-D3(BJ)": 9.19}}]}, "structures": {"about": "Positions in Å of the reacting groups and the atoms that hold them, with the vacuum along +z. The slab is periodic in its plane, so two bonded atoms may be printed a cell apart. The minima and saddles are r²SCAN+rVV10's.", "the path's start": "Al100 1.80 5.18 11.39; Al109 3.57 3.13 11.73; O128 3.17 4.65 12.64; H151 3.92 5.27 12.65; Cr155 2.77 3.23 17.18; C156 1.24 3.00 18.27; O157 0.31 2.87 18.92; C158 1.82 4.45 16.10; O159 1.23 5.21 15.47; C160 4.31 3.50 16.10; O161 5.25 3.68 15.48; C162 2.21 1.77 16.11; O163 1.86 0.87 15.51; C164 3.33 4.66 18.29; O165 3.66 5.52 18.97; C166 3.75 2.02 18.26; O167 4.34 1.29 18.91", "saddle 1": "Al100 1.80 5.19 11.39; Al109 3.58 3.13 11.73; O128 3.18 4.65 12.65; H151 3.94 5.25 12.66; Cr155 1.89 3.66 16.14; C156 0.08 3.70 16.70; O157 -0.99 3.68 17.09; C158 -0.09 6.22 15.04; O159 -0.56 7.14 15.48; C160 3.70 3.62 15.60; O161 4.83 3.58 15.39; C162 1.64 1.87 15.60; O163 1.53 0.74 15.41; C164 2.18 5.41 16.81; O165 2.40 6.43 17.29; C166 2.38 3.02 17.76; O167 2.69 2.61 18.79", "saddle 2": "Al100 1.79 5.19 11.39; Al109 3.59 3.13 11.72; O128 3.17 4.63 12.68; H151 3.92 5.25 12.71; Cr155 2.50 3.46 15.43; C156 0.60 3.46 15.43; O157 -0.54 3.39 15.52; C158 -0.45 6.72 15.33; O159 -1.18 7.56 15.49; C160 4.38 3.38 15.51; O161 5.52 3.35 15.62; C162 2.36 1.58 15.53; O163 2.24 0.45 15.67; C164 2.68 5.34 15.44; O165 2.85 6.48 15.52; C166 2.45 3.50 17.24; O167 2.42 3.53 18.40", "the path's end": "Al100 1.77 5.20 11.38; Al109 3.59 3.12 11.75; O128 3.20 4.63 12.79; H151 3.97 5.24 12.70; Cr155 3.06 4.57 15.08; C156 1.75 3.19 15.13; O157 1.00 2.35 15.33; C158 -1.70 4.98 15.31; O159 -2.50 5.73 15.57; C160 4.39 5.91 15.21; O161 5.18 6.71 15.44; C162 4.39 3.26 15.28; O163 5.19 2.48 15.57; C164 1.72 5.87 15.40; O165 0.95 6.62 15.81; C166 3.04 4.52 16.90; O167 3.04 4.49 18.05"}, "notes_on_the_results": {"doubts": ["At saddle 1 none of the step's own bonds is clearly forming or breaking: each is either well beyond a bond's length or little changed by the unstable mode, in which O159 moves most. So it's either a very loose saddle or that of another motion on the way, such as a group's turning. Values that rest on it are this path's, and a better path may lie lower."]}, "run_times": ["search for the step's paths with the learned potential PET-MAD and D3(BJ), 2 runs (167 atoms): 5,720 to 15,005 s each on 16 vCPUs (AMD EPYC, Intel Xeon).", "first guesses at the step's saddles with the learned potential PET-MAD and D3(BJ), 2 runs (167 atoms): 584 to 833 s each on 16 vCPUs (AMD EPYC, Intel Xeon).", "searches for saddles and their ends with a learned potential, and not DFT, 6 runs (167 atoms): 21 to 599 s each on one shared H100.", "turning groups about their bonds, with no energies, 2 runs: 3 s each on 4 vCPUs (AMD EPYC, Intel Xeon).", "relaxations with a learned potential, and not DFT, 3 runs (165 to 167 atoms): 39 to 53 s each on one shared H100.", "checks of the proposed structures with the learned potential PET-MAD and D3(BJ), 3 runs (167 atoms): 50 to 320 s each on 8 vCPUs (AMD EPYC, Intel Xeon).", "r²SCAN+rVV10 relaxation in our DFT code, with the learned potential PET-MAD choosing the steps, 10 runs (154 to 167 atoms): 34 to 249 s each on 16 vCPUs (AMD EPYC, Intel Xeon).", "r²SCAN+rVV10 single point in our DFT code, with a search for lower electronic states, 20 runs (154 to 167 atoms): 51 to 261 s each on 16 vCPUs (AMD EPYC, AMD EPYC 9755, Intel Xeon, Intel Xeon 6975P-C).", "r²SCAN+rVV10 relaxation of a molecule in our DFT code, with the learned potential PET-MAD choosing the steps, 3 runs (2 to 13 atoms): 18 to 69 s each on 8 vCPUs (AMD EPYC, Intel Xeon).", "r²SCAN+rVV10 single point of a molecule in our DFT code, with a search for lower electronic states, 3 runs (2 to 13 atoms): 17 to 111 s each on 8 vCPUs (AMD EPYC, AMD EPYC 9755, Intel Xeon).", "r²SCAN+rVV10 search for saddles and their ends in our DFT code, with the learned potential PET-MAD choosing the steps, 2 runs (167 atoms): 3,552 to 6,171 s each on 16 vCPUs (AMD EPYC, Intel Xeon).", "search for the lowest product with the learned potential PET-MAD and D3(BJ) (167 atoms): 447 s on 16 vCPUs (AMD EPYC).", "rev-vdW-DF2 single point of a molecule in our DFT code, with a search for lower electronic states, 3 runs (2 to 13 atoms): 14 to 26 s each on 8 vCPUs (AMD EPYC, Intel Xeon).", "RPBE single point of a molecule in our DFT code, with a search for lower electronic states, 3 runs (2 to 13 atoms): 7 to 16 s each on 8 vCPUs (AMD EPYC, Intel Xeon).", "HSE06-D3(BJ) single point of a molecule in our DFT code, with a search for lower electronic states (13 atoms): 12 s on one H100.", "ωB97M-V single point of a molecule in our DFT code, with a search for lower electronic states (13 atoms): 30 s on one H100.", "HSE06-D3(BJ) single point of a molecule in our DFT code, with a search for lower electronic states, 2 runs (2 atoms): 14 to 20 s each on 8 vCPUs (Intel Xeon).", "ωB97M-V single point of a molecule in our DFT code, with a search for lower electronic states, 2 runs (2 atoms): 26 to 57 s each on 8 vCPUs (AMD EPYC, Intel Xeon).", "rev-vdW-DF2 single point in our DFT code, with a search for lower electronic states (154 atoms): 34 s on 16 vCPUs (AMD EPYC).", "RPBE single point in our DFT code, with a search for lower electronic states (154 atoms): 23 s on 16 vCPUs (AMD EPYC).", "HSE06-D3(BJ) single point in our DFT code, with a search for lower electronic states (154 atoms): 17 s on one H200.", "ωB97M-V single point in our DFT code, with a search for lower electronic states (154 atoms): 31 s on one H200.", "rev-vdW-DF2 single points on 5 structures in our DFT code, with a search for lower electronic states, 2 runs (167 atoms): 265 to 305 s each on 16 vCPUs (AMD EPYC).", "RPBE single points on 5 structures in our DFT code, with a search for lower electronic states, 2 runs (167 atoms): 228 to 271 s each on 16 vCPUs (AMD EPYC, Intel Xeon).", "HSE06-D3(BJ) single points on 5 structures in our DFT code, with a search for lower electronic states, 2 runs (167 atoms): 85 to 86 s each on one H100.", "ωB97M-V single points on 5 structures in our DFT code, with a search for lower electronic states, 2 runs (167 atoms): 239 to 247 s each on one H100.", "r²SCAN+rVV10 force constants by finite differences in our DFT code, 11 runs (154 to 167 atoms): 256 to 1,700 s each on 16 vCPUs (AMD EPYC, Intel Xeon, Intel Xeon 6975P-C).", "r²SCAN+rVV10 force constants by finite differences in our DFT code, 3 runs (2 to 13 atoms): 30 to 668 s each on 8 vCPUs (AMD EPYC, Intel Xeon)."]}